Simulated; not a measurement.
{"formula": "LuCuSi", "space_group": "P6_3/mmc", "property": "surface energy and work function", "of": {"face": "(1 0 -1 0)", "termination": "half a plane of Lu, with CuSi at 1.17 Å beneath it as cut"}, "method": {"name": "r²SCAN on a slab", "program": "dft", "known_error": "In our r²SCAN tests, work functions were 0.2 eV too low on average and up to 0.7 (37 faces of 16 crystals), and five elements' mean surface energies within 21% of measurement; compounds' are untested."}, "notes": ["The surface stress is rough: in our test on one face of a metal, it went from 0.8 to 1.9 N/m with the mesh and the thickness.", "The cut leaves half of one plane on each side, and a face that ends in a whole plane can have very different values.", "The cut breaks 20.3 Lu–Cu (2.97 Å), 20.3 Lu–Si (2.97 Å), 6.8 Cu–Si (2.35 Å) and 6.8 Lu–Lu (3.64 Å) bonds per nm², for the two new faces together.", "The slab is bare and stoichiometric. A learned potential (PET-OMat) chose its cut and starting positions, from which r²SCAN relaxed it, with its middle held. A reconstruction may have been missed, and no other thickness was tried."], "values": {"surface_energy_J_per_m2": 2.07, "work_function_eV": 2.67, "tensile_surface_stress_averaged_over_directions_N_per_m": -0.3, "outer_atoms_move_out_from_slab_middle_A": {"Lu": -0.31}}, "structure": {"cell": {"a": 4.066, "c": 7.275}, "sites": [["Lu", "2a", 0, 0, 0], ["Cu", "2c", "1/3", "2/3", 0.25], ["Si", "2d", "1/3", "2/3", 0.75]], "relaxed_in": "r²SCAN", "starting_structure": "a measured one from the Crystallography Open Database", "slab": {"atoms": 24, "thickness_A": 14.1, "surface_cell": {"a": 4.07, "b": 7.28, "gamma": 90.0}}}, "ground_state": {"method": "r²SCAN", "program": "dft", "energy_above_hull_meV_per_atom": 0, "magnetic_order": "none"}, "notes_on_the_results": {"notes": ["Another cut of this face gives 2.06 J/m², as the mean of its two sides."]}, "run_times": {"this_property": ["The learned potential PET-OMat, first guess at the structure, which DFT may not use (6 atoms): 15 s on 4 vCPUs (AMD EPYC).", "The learned potential PET-OMat, screening and relaxations of candidate slabs, 3 runs (at most 112 atoms): from 40 s (1 face) to 6.1 min (13 faces) on 16 vCPUs (AMD EPYC), summing to 8.1 min.", "r²SCAN relaxation in a fixed cell, 5 runs (cell with vacuum): from 20 s (12 atoms, 81 k-points, 6 steps) to 96 s (30 atoms, 36 k-points, 6 steps) on 16 vCPUs, summing to 5.2 min.", "r²SCAN single point, 5 runs: from 29 s (12 atoms, 1,008 k-points) to 1.7 min (30 atoms, 84 k-points, cell with vacuum) on 16 vCPUs (Intel Xeon), summing to 6.5 min.", "r²SCAN single point, 4 runs: from 20 s (6 atoms, 1,764 k-points) to 2.7 min (6 atoms, 2,184 k-points) on 4 vCPUs (Intel Xeon), summing to 5.2 min.", "Together these used 5.6 vCPU-hours.", "These runs were for 5 cuts of its faces together."]}}